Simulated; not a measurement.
{"formula": "Cu2GaBS4", "space_group": "I-4", "property": "Raman spectrum", "method": {"name": "harmonic modes at Γ, from force constants, Born charges and Raman tensors by perturbation theory in r²SCAN, with Placzek's formula for a powder's areas at 532 nm and 300 K, off resonance", "program": "The DFT code, with our own scripts for the modes, their symmetries and their areas", "known_error": "In our tests on 40 insulators, half of 110 measured Raman lines were met within 1.4%, and nine in ten within 7%; the line of largest area was the one that is measured strongest in 8 of 10 crystals (whose spectra we took from memory), and no efficiency was set against a measured one."}, "notes": ["Strongest means of largest area. Widths aren't calculated, and a narrow line may stand taller.", "Only a few kinds of bond are examined in naming a mode's motion, so it may also stretch others.", "The remaining notes are on the crystal's structure and ground state.", "r²SCAN puts Cu's and Ag's filled d levels too high, so such a compound's gap is typically 0.6 to 1.1 eV too narrow, and can close."], "caution": "Some of these results are doubtful; see the notes after them.", "structure": {"cell": {"a": 5.138, "c": 9.851}, "sites": [["Cu", "2a", 0, 0, 0], ["Cu", "2c", 0, 0.5, 0.25], ["Ga", "2b", 0, 0, 0.5], ["B", "2d", 0, 0.5, 0.75], ["S", "8g", 0.2185, 0.2778, 0.8627]], "relaxed_in": "r²SCAN", "starting_structure": "a calculated one from the Open Quantum Materials Database"}, "values": {"lines_allowed_by_symmetry": 15, "strongest_line_cm-1": 338, "strongest_line_percent_of_area": 38, "strongest_line_efficiency_1e-9_per_cm_per_sr": 1800, "total_efficiency_1e-9_per_cm_per_sr": 4700, "lines": [{"frequency_cm-1": 89, "symmetry": "E", "area_percent_of_strongest": 9, "kinetic_energy_and_motion": "Cu 76%, S 15%"}, {"frequency_cm-1": 115, "symmetry": "B", "area_percent_of_strongest": 3, "kinetic_energy_and_motion": "Cu 93%"}, {"frequency_cm-1": 124, "symmetry": "B", "area_percent_of_strongest": 5, "kinetic_energy_and_motion": "Cu 46%, Ga 42%"}, {"frequency_cm-1": 147, "symmetry": "E", "area_percent_of_strongest": "<1", "kinetic_energy_and_motion": "Cu 53%, Ga 36%"}, {"frequency_cm-1": 221, "symmetry": "E", "area_percent_of_strongest": 63, "kinetic_energy_and_motion": "S 56%, Cu 22%, Ga 16%; stretches Cu–S"}, {"frequency_cm-1": 258, "symmetry": "B", "area_percent_of_strongest": 11, "kinetic_energy_and_motion": "S 54%, Ga 24%, Cu 19%; stretches Cu–S"}, {"frequency_cm-1": 302, "symmetry": "E", "area_percent_of_strongest": 13, "kinetic_energy_and_motion": "S 83%; turns BS₄ groups"}, {"frequency_cm-1": 323, "symmetry": "A", "area_percent_of_strongest": 9, "kinetic_energy_and_motion": "S 100%; stretches Cu–S"}, {"frequency_cm-1": 331, "symmetry": "B", "area_percent_of_strongest": 6, "kinetic_energy_and_motion": "S 93%; bends BS₄ groups"}, {"frequency_cm-1": 338, "symmetry": "A", "area_percent_of_strongest": 100, "kinetic_energy_and_motion": "S 100%"}, {"frequency_cm-1": 378, "symmetry": "E", "area_percent_of_strongest": 9, "kinetic_energy_and_motion": "S 85%; bends BS₄ groups"}, {"frequency_cm-1": 402, "symmetry": "B", "area_percent_of_strongest": 10, "kinetic_energy_and_motion": "S 87%; bends BS₄ groups"}, {"frequency_cm-1": 402, "symmetry": "A", "area_percent_of_strongest": 21, "kinetic_energy_and_motion": "S 100%; stretches B–S symmetrically"}, {"frequency_cm-1": 593, "symmetry": "B", "area_percent_of_strongest": "<1", "kinetic_energy_and_motion": "B 87%; stretches B–S antisymmetrically"}, {"frequency_cm-1": 599, "symmetry": "E", "area_percent_of_strongest": "<1", "kinetic_energy_and_motion": "B 87%; stretches B–S antisymmetrically"}], "optical_modes_by_where_symmetry_allows_them": {"Raman": "3A", "Raman and infrared": "6B + 6E"}, "mean_electronic_permittivity": 7.51}, "ground_state": {"method": "r²SCAN", "program": "dft", "energy_above_hull_meV_per_atom": 9, "magnetic_order": "none"}, "notes_on_the_results": {"notes": ["In the vibration at 338 cm⁻¹, with the largest move of an atom taken as 0.1 Å, the first-order changes of length include +0.03 Å for B–S (1.95 Å long), −0.07 to −0.04 Å for Cu–S (2.26 to 2.32 Å long, and changing most at 2.32) and +0.07 Å for Ga–S (2.29 Å long).", "For the three strongest lines, the sites with at least 15% of the kinetic energy are: S (100%) in the A line at 338 cm⁻¹; S (56%), Cu2 (20%) and Ga (16%) in the E line at 221 cm⁻¹; S (100%) in the A line at 402 cm⁻¹. An element's sites are numbered in the structure's order.", "With a least direct gap of only 2.20 eV in r²SCAN, the Raman strengths are rough, and in our test a gap of 1.2 eV gave ZnO the wrong strongest line. They grow fast as a gap narrows, so any error in the gap shows in them, and a laser of 2.33 eV that is near the real gap, or above it, gives other strengths, by resonance.", "Polar modes are given at their transverse frequencies, with only the Raman area that is scattered within about 15 cm⁻¹ of those. Their longitudinal and oblique waves scatter at other frequencies, up to 621 cm⁻¹, and are left out of the lines, the total and the shares.", "A separate calculation of its harmonic spectrum, by frozen waves, found no imaginary mode at its own wavevectors."]}, "run_times": {"this_property": ["r²SCAN DFPT Γ-point phonons, permittivity and Born charges with their ground state (8 atoms, 128 k-points, further k-points of its own for the field's response): 21 s on 16 vCPUs (AMD EPYC).", "r²SCAN DFPT Raman tensors and χ⁽²⁾ with their ground state (8 atoms, 5×5×5 k-mesh, further k-points of its own for the field's response): 1.9 min on 16 vCPUs (AMD EPYC).", "Together these used 37 vCPU-minutes."]}}